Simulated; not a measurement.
{"material": "amorphous Ge₈₉Ti₁₁ oxide", "nominal_atomic_percent": {"Ge": 29.67, "O": 66.67, "Ti": 3.67}, "how_its_cells_were_made": "The learned potential PET-MAD-S 1.6 cooled 6 melts of about 100 atoms (starting temperature 3200 to 3900 K) at 70 to 85 K/ps, with its pressure corrected to DFT's, to 45% of their starting temperature, and then to 300 K in a few ps. VASP, in r²SCAN+rVV10 without spin, then relaxed each glass's atoms and volume at 0 K. Springs kept the hot anions from pairing. So fast a quench leaves more disorder than a real glass has, and the composition may really crystallise or unmix.", "cell": "Number 2 of 6. One cell's values scatter about the glass's.", "atoms_in_the_cell": {"Ge": 30, "O": 66, "Ti": 3}, "structure": {"method": "A learned potential's quench, last relaxed in r²SCAN+rVV10 by our DFT code.", "cubic_cell_side_angstrom": 11.697, "positions_angstrom": {"Ge": [[2.33, 8.51, 7.73], [8.39, 0.82, 11.23], [10.34, 3.53, 5.17], [4.77, 8.74, 2.08], [0.75, 6.7, 0.45], [4.03, 1.14, 6.41], [9.66, 7.88, 5.38], [4.81, 0.39, 3.61], [10.14, 5.23, 10.64], [10.97, 2.2, 10.61], [1.95, 5.5, 7.01], [9.44, 5.13, 2.67], [4.43, 4.27, 1.02], [1.13, 4.6, 2.47], [8.48, 1.3, 4.36], [8.29, 9.91, 9.45], [1.32, 2.81, 6.32], [3.77, 11.04, 9.23], [0.63, 7.36, 3.47], [5.97, 2.97, 5.03], [2.58, 1.83, 1.8], [7.83, 7.98, 2.93], [1.47, 0.18, 11.13], [5.63, 9.26, 10.78], [3.58, 6.99, 11.46], [7.57, 11.1, 2.2], [7.71, 3.86, 0.38], [3.18, 8.66, 4.7], [10.53, 5.6, 7.31], [10.76, 1.05, 7.91]], "O": [[9.41, 4.78, 4.37], [0.82, 1.53, 10.19], [5.97, 10.99, 2.9], [2.93, 4.89, 5.69], [2.8, 6.8, 7.82], [0.41, 3.65, 5.05], [1.36, 0.86, 1.03], [1.6, 3.91, 7.7], [0.36, 6.13, 6.59], [8.39, 9.56, 2.4], [11.13, 5.05, 2.28], [5.58, 4.64, 4.81], [0.62, 8.61, 8.07], [10.7, 7.3, 4.1], [11.02, 3.82, 11.21], [2.87, 9.57, 9.02], [10.11, 1.89, 4.59], [7.51, 11.35, 0.48], [2.7, 1.99, 5.65], [4.5, 11.59, 5.27], [4.11, 7.19, 4.58], [6.17, 4.28, 1.05], [4.7, 7.82, 10.42], [1.59, 5.2, 0.89], [7.32, 8.91, 10.51], [0.34, 1.5, 6.86], [9.4, 0.53, 6.97], [3.16, 9.24, 6.35], [3.85, 4.77, 2.59], [3.72, 2.68, 0.76], [10.84, 6.59, 11.49], [4.06, 5.31, 11.37], [10.16, 2.22, 9.05], [7.56, 2.35, 11.2], [3.61, 0.51, 7.96], [5.32, 2.31, 6.53], [1.59, 5.87, 3.63], [8.38, 11.66, 9.71], [10.0, 9.52, 5.85], [6.14, 7.78, 2.57], [7.69, 2.69, 5.06], [0.66, 10.36, 10.92], [9.45, 6.85, 6.77], [7.84, 11.48, 5.0], [3.33, 0.56, 2.72], [11.37, 11.24, 8.54], [1.46, 8.53, 4.43], [5.21, 9.76, 0.71], [8.43, 5.04, 10.96], [8.05, 7.92, 4.66], [8.38, 0.88, 2.67], [5.44, 2.03, 3.63], [7.82, 9.85, 7.76], [3.9, 9.57, 3.38], [1.91, 7.29, 10.96], [9.87, 9.19, 9.66], [8.63, 6.61, 2.18], [10.58, 5.63, 9.02], [8.74, 3.79, 1.8], [5.4, 10.57, 9.64], [1.61, 2.96, 2.75], [10.06, 1.13, 11.68], [3.65, 7.55, 1.44], [3.15, 0.07, 10.68], [10.06, 3.97, 6.85], [0.57, 7.81, 1.79]], "Ti": [[4.0, 5.42, 4.32], [8.71, 10.68, 6.41], [11.57, 9.7, 9.37]]}}, "density": {"method": "The volume that VASP's r²SCAN+rVV10 gave after the learned potential's quench.", "known_error": "It was 4% from the measured density (root mean square) in 45 oxide glasses and dense films.", "g_per_cm3": 3.51}, "thermal_conductivity": {"method": "Calculated by the harmonic theory of Allen and Feldman, in r²SCAN+rVV10 without spin, by our plane-wave PAW DFT code. That relaxed the cell's atoms again at its volume, to 0.003 eV/Å, and found its force constants by perturbation theory, at 500 eV and Γ. They were interpolated to 4×4×4 wavevectors, with the long-ranged forces of the Born charges. A mode's diffusivity sums its couplings to the others by the heat flux, and we gave that sum's delta function a Gaussian's standard deviation of 1.1 meV, which is four spacings of the lower half of the modes. The modes have Bose–Einstein statistics, and the structure is frozen at every temperature. Anharmonicity, the long free paths of sound waves, any electrons' heat and a film's interfaces are left out.", "known_error": "It usually reads low, and it failed its check on films. For about 55 bulk oxide glasses at room temperature, it gave a median 0.8 of the measured value, and 0.65 to 1.1 for eight in ten. About a quarter of those were measured as diffusivities, which we multiplied by our own heat capacities. For 19 oxide and nitride films the median was 0.8 too, but that range was 0.5 to 1.6, and it predicted the changes between one laboratory's films no better than assuming none. In–Zn and In–Ga–Zn oxides read 0.45 to 0.75, and no oxide of Hf or Zr could be checked. Other temperatures are nearly unchecked, and the cold values can be much lower still, as Si₃N₄'s was at 100 K.", "at_300_k_w_per_m_k": 0.554, "along_x_y_and_z_at_300_k_w_per_m_k": [0.563, 0.554, 0.544], "by_temperature_w_per_m_k": {"100 K": 0.344, "150 K": 0.435, "200 K": 0.49, "250 K": 0.527, "300 K": 0.554, "400 K": 0.59, "500 K": 0.612, "600 K": 0.626}}, "dielectric_response": {"method": "Perturbation theory in r²SCAN+rVV10 by our DFT code, on a shifted 2×2×2 mesh, with the ions' part from the harmonic modes at Γ. One soft mode can dominate that part in a cell.", "known_error": "These weren't themselves checked against measurements. In 356 oxide cells both constants were a median 2% above those of a method in VASP, whose static constant erred by about 25% against measured oxides. That one was 1.6 to 1.8 times too high for five of nine films with much La or Zr, and only 0.4 to 0.6 of the four highest measured constants, those of Nb₂O₅, SrTa₂O₆, LaLuO₃ and a bismuth borate.", "electronic_dielectric_constant": 2.68, "static_dielectric_constant": 5.67, "mean_born_charges_e": {"Ge": 3.35, "O": -1.7, "Ti": 3.8}}, "run_times": ["r²SCAN+rVV10 relaxation, perturbation theory with a field and Allen–Feldman sums in our DFT code (99 atoms): 697 s on 16 vCPUs (AMD EPYC)."]}